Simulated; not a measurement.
{"formula": "Y2MgGe2", "space_group": "P4/mbm", "property": "Seebeck coefficient against doping and temperature", "of": {"carriers": "holes"}, "method": {"name": "Boltzmann equation at a constant relaxation time, on r²SCAN's bands with spin–orbit coupling", "program": "The DFT code and BoltzTraP2 26.3.1", "known_error": "In our tests on six undoped semimetals at 300 K, it had the wrong sign in four, and missed the measured coefficients by 9 to 177 μV/K. In later tests with the DFT code on ScAs and WSi₂, whose bands overlap by over 1 eV, it had the right signs, and missed their small coefficients by up to 7 μV/K. Our only test on a doped crystal whose bands overlap by over 0.1 eV in r²SCAN was Cu₃SbSe₄, which is really a semiconductor, and there it missed measured coefficients by up to 340 μV/K."}, "notes": ["Each mass is that of one parabolic band with as many holes and the same conductivity or Seebeck coefficient. Those are of the holes alone, and count the undoped crystal's own among them.", "The values without an axis are for grains of all orientations side by side.", "While one sign of carrier conducts, the coefficient depends on how the relaxation time changes with energy, and not on its length. The second set of values has scattering in proportion to the density of states, which in doped crystals missed measurements by more, nearly always falling short, and sometimes had the wrong sign. Among undoped semimetals it had the measured sign in CoSi, NbP, NbAs, TaAs and ScAs, but on r²SCAN's bands not in Fe₂VAl.", "Doping only moves the Fermi level in the static crystal's bands, which is crude at 10²¹ per cm³. Phonon drag and polarons are left out, and whether the crystal can be so doped or so heated isn't calculated."], "caution": "Some of these results are doubtful; see the notes after them.", "values": {"net_doping_per_cm3": [1e+18, 1e+19, 1e+20, 1e+21], "seebeck_coefficient_microvolt_per_K": {"300 K": [2, 2, 2, 1], "600 K": [4, 4, 4, 3], "900 K": [7, 7, 7, 7]}, "seebeck_coefficient_with_scattering_by_density_of_states_microvolt_per_K": {"300 K": [6, 6, 5, -1], "600 K": [9, 9, 8, 2], "900 K": [9, 9, 8, 2]}, "seebeck_coefficient_by_axis_microvolt_per_K": {"a": {"300 K": [8, 8, 8, 7], "600 K": [15, 15, 15, 14], "900 K": [23, 23, 23, 24]}, "c": {"300 K": [-3, -3, -4, -5], "600 K": [-7, -7, -7, -10], "900 K": [-10, -10, -10, -14]}}, "conductivity_over_relaxation_time_1e18_per_ohm_m_s": {"300 K": [140, 140, 140, 150], "600 K": [140, 140, 140, 150], "900 K": [140, 140, 140, 150]}, "conductivity_over_relaxation_time_by_axis_1e18_per_ohm_m_s": {"a": {"300 K": [110, 110, 110, 120], "600 K": [110, 110, 110, 120], "900 K": [110, 110, 110, 120]}, "c": {"300 K": [210, 210, 210, 200], "600 K": [210, 210, 210, 200], "900 K": [210, 210, 210, 200]}}, "undoped_seebeck_coefficient_microvolt_per_K": {"300 K": 2, "600 K": 4, "900 K": 7}, "undoped_seebeck_coefficient_with_scattering_by_density_of_states_microvolt_per_K": {"300 K": 6, "600 K": 9, "900 K": 9}, "undoped_seebeck_coefficient_by_axis_microvolt_per_K": {"a": {"300 K": 8, "600 K": 15, "900 K": 23}, "c": {"300 K": -3, "600 K": -7, "900 K": -10}}, "undoped_conductivity_over_relaxation_time_1e18_per_ohm_m_s": {"300 K": 140, "600 K": 140, "900 K": 140}, "undoped_conductivity_over_relaxation_time_by_axis_1e18_per_ohm_m_s": {"a": {"300 K": 110, "600 K": 110, "900 K": 110}, "c": {"300 K": 210, "600 K": 210, "900 K": 210}}, "undoped_carriers_of_each_sign_per_cm3": {"300 K": 9.7e+20, "600 K": 1e+21, "900 K": 1.1e+21}, "fermi_level_below_the_valence_band_top_eV": {"300 K": [0.43, 0.43, 0.44, 0.52], "600 K": [0.43, 0.43, 0.44, 0.52], "900 K": [0.43, 0.43, 0.44, 0.52]}, "conductivity_mass_in_electron_masses": {"300 K": [0.35, 0.35, 0.36, 0.43], "600 K": [0.37, 0.37, 0.38, 0.45], "900 K": [0.4, 0.4, 0.41, 0.47]}, "seebeck_mass_in_electron_masses": {"300 K": [0.66, 0.66, 0.67, 0.76], "600 K": [0.7, 0.7, 0.7, 0.76], "900 K": [0.74, 0.74, 0.74, 0.78]}, "highest_power_factor_over_relaxation_time_1e10_W_per_m_K2_s": {"300 K": 0.07, "600 K": 0.28, "900 K": 0.69}, "doping_at_that_power_factor_per_cm3": {"300 K": 1e+17, "600 K": 1e+17, "900 K": 1e+17}, "seebeck_coefficient_at_that_power_factor_microvolt_per_K": {"300 K": 2, "600 K": 4, "900 K": 7}, "overlap_of_these_bands_eV": 0.85}, "structure": {"cell": {"a": 7.264, "c": 4.242}, "sites": [["Y", "4g", 0.1781, 0.6781, 0], ["Mg", "2b", 0, 0, 0.5], ["Ge", "4h", 0.3775, 0.8775, 0.5]], "relaxed_in": "r²SCAN", "starting_structure": "a calculated one from the Materials Project"}, "ground_state": {"method": "r²SCAN", "program": "dft", "energy_above_hull_meV_per_atom": 0, "magnetic_order": "none"}, "notes_on_the_results": {"notes": ["The undoped crystal's own electrons and holes change the coefficient by 10 μV/K or more up to 10²¹ per cm³ at 300 K, up to 10²¹ at 600 K and up to 10²¹ at 900 K, and the second set's often at heavier doping and lower temperature too. Those values hang on the overlap, and on giving electrons and holes the same relaxation time. r²SCAN can close a real gap. HSE06 gives these bands no gap.", "The bands have an overlap of 0.85 eV, against an overlap of 0.81 eV without spin–orbit coupling. A narrow gap or an overlap can change much with the method, and these results with it.", "Within 0.3 eV of their top, the valence bands have maxima at a point near k = (0, 0, 0.1) (2 valleys) and at Z (one valley, 0.01 eV lower). Here k is in the reciprocal axes of the conventional cell. Valleys with a barrier of under 15 meV between them count as one.", "BoltzTraP2 interpolated the bands from 672 k-points that symmetry leaves distinct, and misses further points in and around the overlap by about 6 meV.", "If the real crystal has a gap, even HSE06 may leave it too narrow or closed, since the structure was relaxed without one, which can move the bonds that set it.", "The undoped values hang on the overlap, and the coefficient above all on the assumption that electrons and holes have the same relaxation time.", "The highest power factor is sought among the dopings of 10¹⁷ to 10²¹ per cm³ that give the coefficient the carriers' own sign, and leave the Fermi level within 0.5 eV of the overlap. At 300, 600 and 900 K it is still rising at one of those limits. At 300, 600 and 900 K its coefficient is under 100 μV/K in size, so the carriers' own conduction of heat would leave a poor thermoelectric."]}, "run_times": {"this_property": ["r²SCAN+SOC single point with band energies, 4 runs (10 atoms, 224 k-points): from 17 s (bands at 30 k-points) to 66 s (bands at 244 k-points) on 16 vCPUs (AMD EPYC), summing to 3.0 min.", "BoltzTraP2, band interpolation and Boltzmann transport (10 atoms, 11 bands, 672 irreducible k-points): 26 s on 4 vCPUs (AMD EPYC).", "BoltzTraP2, band interpolation and search for valleys (10 atoms, 11 bands, 672 irreducible k-points): 20 s on 4 vCPUs (AMD EPYC).", "Together these used 52 vCPU-minutes."]}}